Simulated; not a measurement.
{"subject": "Diffusion of one Mo adatom on one layer of pseudomorphic Ru on W(110)", "series": ["Adatoms on one layer of pseudomorphic Ru on W(110), in which the adatom changes", "Mo adatoms on W(110), with a pseudomorphic cap beneath them, in which the cap changes"], "substrate": "The cell has Ru₁₆W₄₈ and one adatom, in 10.93 × 10.93 Å at 109°, and is 22.2 Å high. It was cut from the bcc crystal (a = 3.154 Å in PBEsol), with close-packed rows along x, and its lowest 32 atoms are held. The added element's arrangement is a chosen model, begun on the sites that continue the metal's own stacking, and wasn't compared with others, such as mixed, clustered or misfitted ones. The clean slab was relaxed in each semilocal method, also from one random shake, after which it distorted by up to 0.23 Å in PBEsol (which lowers the cell by 0.62 eV) and by up to 0.24 Å in RPBE (which lowers the cell by 0.57 eV). Each method keeps its own lowest structure, and the others' began from r²SCAN+rVV10's. The lowest site's slab was also relaxed without its adatom. That found nothing lower in PBEsol and RPBE. It ended under that clean slab, by 2.40 eV in r²SCAN+rVV10 (with atoms moved by up to 0.6 Å). So there adsorption energies count from that reconstructed layer, which this cell's size may select, and whose arrangement the site may or may not share. The clean surface's other values, the changes from it and the names of places are of the first structure. No other reconstruction was tried, whatever the real face does.", "method": {"PBEsol": "Plane-wave PAW in the DFT code, with a cutoff of 420 eV (the middle of a smooth one), 3 × 3 k-points centred on Γ, Gaussian smearing of 0.15 eV extrapolated to zero, and a dipole correction. Sites and saddles were run without spin, unless a test of each found a lower magnetic state. Each site and saddle is converged to 0.03 eV/Å on DFT's own forces, and each saddle's DFT curvature along its path is negative or nearly zero, unless a doubt says otherwise. Forces had an SCF tolerance of 1e-6 eV an atom, which is looser than the default. Each energy had the default, and the program's search for lower electronic states. In a magnetic slab that search keeps the order of the slab's moments.", "r²SCAN+rVV10": "Converged in the same way at its own lattice constant (+0.2%), with a cutoff of 450 eV. PBEsol's points didn't give its barriers, so it had a search of its own, from those paths.", "RPBE": "Converged in the same way at its own lattice constant (+1.4%), with a cutoff of 420 eV. PBEsol's points didn't give its barriers, so it had a search of its own, from those paths.", "search": "The learned potential PET-MAD-S v1.6.0 and then PET-OMAD-S v1.0.0, corrected to this case's 228 PBEsol points, proposed the structures. From 15 unlike places it found 12 sites and traced 31 paths between sites, and 6 exchanges with one surface atom, of which DFT followed the lowest if it came within about 0.6 eV of the hops. Every energy here is DFT's, but which sites a saddle joins, and the stability of each point in other directions, rest on that corrected potential.", "left_out": "The energies have no zero-point or thermal part, and no spin–orbit coupling. The cell is neutral, and the surface has no defects but those named."}, "known_errors": ["No measurement on a strained, capped, alloyed or partly covered metal was compared. Against 87 measured barriers on flat faces, mostly of metals, r²SCAN+rVV10's median error is 26% (0.08 eV), more often too high than too low, which misses our mark of 20%. Between cases that share an adatom or a substrate and differ by over 0.1 eV, it has the right order in 169 of 186 pairs, with a mean error of 47% of the mean difference. The measurements have errors too, and those of different laboratories sometimes differ severalfold. On the 67 that all three have, the median errors are 25% in r²SCAN+rVV10, 26% in PBEsol and 19% in RPBE.", "Against 26 measured adsorption energies of metal atoms, nearly all on metals, r²SCAN+rVV10's median error is 26% (0.53 eV; always guessing the measured median gives 15%), and it binds too strongly in 21. That misses our mark of 10%.", "A harder search from other starts, begun on another potential, was made for 24 random cases of this sort. It changed none of 31 barriers by over 0.03 eV, and 2 more had a value in only one of the searches. Rearranged structures are only met by chance, and it met one over 0.1 eV below the usual search's lowest in 1 of those cases. In one its lowest site was 1.6 eV (20%) higher.", "In 15 random cases on flat metals, two more layers with a finer k-mesh and more vacuum changed barriers by a mean of 0.01 eV (2% of their mean size) and at most 0.03 eV, and adsorption energies by a mean of 0.04 eV (1% or less of their mean size) and at most 0.14 eV. In 1 case the larger cell gave no barrier. In one more the two cells' lowest sites were unlike structures, 2.8 eV apart.", "In 11 random cases on flat metals, a wider cell changed barriers by a mean of 0.01 eV (3% of their mean size) and at most 0.07 eV, and adsorption energies by a mean of 0.04 eV (1% of their mean size) and at most 0.11 eV. In one more the two cells' lowest sites were unlike structures, 1.1 eV apart."], "meanings": "An adsorption energy is from the clean slab and the free atom, and is negative where the atom binds. A barrier for hopping is the highest saddle on the lowest route that was found from the adatom's lowest site to a copy of it, less that site's energy. A structure counts as rearranged, and not as a site, if an atom of the slab has left its place, or if the adatom lies over 2 Å below where it would touch the slab from above (by covalent radii). In an exchange the adatom takes a surface atom's place, and that atom becomes the adatom. Its barrier also counts from the lowest site.", "doubts": ["Some of these results are doubtful; see the notes after them."], "energies_eV": {"barrier for hopping, in the easiest direction": {"PBEsol": 0.713, "r²SCAN+rVV10": 0.745, "RPBE": 0.688}, "barrier for exchange with a surface atom": {"PBEsol": 0.736, "r²SCAN+rVV10": 0.755, "RPBE": 0.703}, "adsorption energy": {"PBEsol": -6.126, "r²SCAN+rVV10": -4.974, "RPBE": -4.639}}, "agreement_between_methods": ["The barrier for hopping spans 0.057 eV among these 3 methods, or 8% of their mean size.", "The adsorption energy spans 1.487 eV among these 3 methods, or 28% of their mean size.", "Of the easiest hop and exchange, the easiest hop is lower in PBEsol, while the two lie within 0.02 eV in r²SCAN+rVV10 and RPBE.", "They agree on the sign of each energy that more than one of them gives."], "rates_per_second": {"about": "At 25, 100, 250 and 400 °C, for crossing one copy of that saddle from the site that its barrier counts from, by transition-state theory with no tunnelling or recrossing. Every method takes PBEsol's prefactors, which treat the adatom alone, on a held slab, as a quantum harmonic oscillator. The prefactors haven't been checked against measurements, and an error of 0.1 eV in a barrier changes a rate 49-fold at 25 °C and 5.6-fold at 400 °C.", "hopping, in the easiest direction": {"prefactor": "4.0e12, 3.9e12, 3.9e12, 3.9e12 (from vibrations of 3.9, 4.9 and 5.6 THz at the site, and 5.3 and 5.3 THz across the saddle)", "PBEsol": "3.5e0, 9.2e2, 5.3e5, 1.8e7", "r²SCAN+rVV10": "1.0e0, 3.4e2, 2.6e5, 1.0e7", "RPBE": "9.3e0, 2.0e3, 9.2e5, 2.8e7", "fastest_over_slowest": "9.2, 5.9, 3.5, 2.7"}, "exchange with a surface atom": {"prefactor": "4.0e12, 3.9e12, 3.9e12, 3.9e12 (assumed to be that for hopping in the easiest direction, so these rates may be tenfold off or more)", "PBEsol": "1.4e0, 4.5e2, 3.2e5, 1.2e7", "r²SCAN+rVV10": "6.8e-1, 2.5e2, 2.1e5, 8.7e6", "RPBE": "5.2e0, 1.3e3, 6.6e5, 2.1e7", "fastest_over_slowest": "7.6, 5, 3.2, 2.5"}}, "routes_in_PBEsol": {"barrier for hopping, in the easiest direction": "Routes of this height span the whole plane. On the corrected potential one of them has 7 moves, of 0.5, 2.5, 0.6, 0.7, 1.8, 0.4 and 0.9 Å, and advances by (5.5, 0.0) Å.", "barrier for exchange with a surface atom": "On the corrected potential the Ru atom that is pushed out ends 3.1 Å from where the adatom was, along [001]."}, "sites_and_saddles_in_PBEsol": {"lowest site": {"place": "1.2 Å from a short bridge", "nearest_neighbours_A": "1 Ru at 2.35, 1 Ru at 2.36, 1 Ru at 2.42, 1 Ru at 2.60", "height_over_the_clean_slab's_outermost_atom_A": 1.25, "most_displaced_atom_of_the_slab": "Ru, by 0.62 Å", "adatom's_Bader_charge_e": 0.42, "adatom's_Hirshfeld_moment_muB": 0.0, "change_in_the_work_function_eV": -0.24, "atoms_around_the_adatom_A": "Mo 0.00 0.00 0.00; Ru 0.63 1.97 -1.12; Ru 1.70 -1.16 -1.16; Ru -1.18 -1.73 -1.22; Ru -2.12 0.90 -1.22; W 0.21 -0.39 -3.17; Ru 3.23 1.16 -1.25; W -0.71 2.18 -3.23; W -2.47 -0.49 -3.28"}, "saddle of the hop": {"energy_over_the_lowest_site_eV": 0.713, "nearest_neighbours_A": "1 Ru at 2.35, 1 Ru at 2.37, 1 Ru at 2.40, 1 Ru at 2.69", "height_over_the_clean_slab's_outermost_atom_A": 1.07, "most_displaced_atom_of_the_slab": "Ru, by 1.34 Å, with its neighbours 1 Mo at 2.35, 1 Ru at 2.40, 1 W at 2.51, 1 Ru at 2.57, 1 W at 2.64, 1 Ru at 2.84, 1 W at 2.86 Å", "adatom's_Bader_charge_e": 0.42, "adatom's_Hirshfeld_moment_muB": 0.0, "change_in_the_work_function_eV": -0.09, "adatom's_rough_share_of_the_motion_along_the_path": 0.52, "atoms_around_the_adatom_A": "Mo 0.00 0.00 0.00; Ru 1.99 0.72 -1.01; Ru -1.32 -1.72 -0.97; Ru -1.83 1.14 -1.06; Ru 1.67 -1.83 -1.04; W 0.30 -0.52 -2.94; Ru 0.13 3.24 -1.12; W -0.50 2.05 -3.11; W -2.41 -0.52 -3.05"}, "saddle of the exchange": {"energy_over_the_lowest_site_eV": 0.736, "nearest_neighbours_A": "1 Ru at 2.32, 1 Ru at 2.36, 1 Ru at 2.57, 1 W at 2.62, 1 W at 2.71, 1 Ru at 2.77", "height_over_the_clean_slab's_outermost_atom_A": 0.26, "most_displaced_atom_of_the_slab": "Ru, by 1.24 Å, with its neighbours 1 Mo at 2.32, 1 Ru at 2.38, 1 Ru at 2.51, 1 Ru at 2.52 Å", "adatom's_Bader_charge_e": 0.42, "adatom's_Hirshfeld_moment_muB": 0.0, "change_in_the_work_function_eV": 0.16, "adatom's_rough_share_of_the_motion_along_the_path": 0.19, "atoms_around_the_adatom_A": "Mo 0.00 0.00 0.00; Ru -0.73 -2.12 0.57; Ru -0.87 2.19 -0.05; Ru 2.03 1.56 -0.25; W -1.37 -0.35 -2.21; W 1.38 -0.23 -2.32; Ru 2.46 -1.24 -0.24; W 0.49 2.33 -2.22; Ru -3.23 0.99 -0.32; Ru -3.07 -1.61 -0.19; W -0.47 -2.92 -2.18; Ru 0.99 -3.57 -0.18; W -2.22 2.28 -2.26"}, "end of the exchange": {"nearest_neighbours_A": "1 Ru at 2.33, 1 Ru at 2.54, 1 W at 2.63, 1 Ru at 2.66, 1 Ru at 2.80, 1 Ru at 2.84, 1 W at 2.85", "height_over_the_clean_slab's_outermost_atom_A": 0.21, "most_displaced_atom_of_the_slab": "Ru, by 2.09 Å, with its neighbours 1 Mo at 2.33, 1 Ru at 2.46, 1 Ru at 2.48, 1 Ru at 2.61 Å", "place": "in the place of the atom that it pushed out", "adatom's_Bader_charge_e": 0.49, "adatom's_Hirshfeld_moment_muB": 0.0, "change_in_the_work_function_eV": -0.11, "atoms_around_the_adatom_A": "Mo 0.00 0.00 0.00; Ru -1.27 -1.46 1.30; Ru 2.53 0.08 -0.22; W 0.94 1.03 -2.24; Ru -1.26 2.33 -0.27; Ru 0.22 -2.78 -0.14; Ru -2.83 -0.01 -0.20; W -0.95 -1.59 -2.17; W -1.79 0.95 -2.28; Ru 1.45 2.75 -0.21; W 1.77 -1.57 -2.18; Ru 2.82 -2.70 -0.17; Ru -2.83 -2.81 -0.08; W 0.02 3.58 -2.20"}, "other site 1": {"energy_over_the_lowest_site_eV": -0.001, "nearest_neighbours_A": "1 Ru at 2.35, 1 Ru at 2.36, 1 Ru at 2.42, 1 Ru at 2.61", "height_over_the_clean_slab's_outermost_atom_A": 1.24, "most_displaced_atom_of_the_slab": "Ru, by 0.88 Å", "adatom's_Bader_charge_e": 0.42, "adatom's_Hirshfeld_moment_muB": 0.0, "change_in_the_work_function_eV": -0.24, "atoms_around_the_adatom_A": "Mo 0.00 0.00 0.00; Ru -1.65 -1.25 -1.12; Ru 1.66 -1.21 -1.16; Ru 1.22 1.69 -1.21; Ru -1.56 1.70 -1.21; W 0.43 -0.07 -3.16; Ru -0.02 -3.42 -1.25; W -2.30 -0.05 -3.23; W -0.38 2.50 -3.28"}, "other site 2": {"energy_over_the_lowest_site_eV": 0.0, "nearest_neighbours_A": "1 Ru at 2.35, 1 Ru at 2.36, 1 Ru at 2.41, 1 Ru at 2.60", "height_over_the_clean_slab's_outermost_atom_A": 1.25, "most_displaced_atom_of_the_slab": "Ru, by 0.95 Å, with its neighbours 1 Mo at 2.35, 1 Ru at 2.50, 1 W at 2.51, 1 W at 2.61, 1 Ru at 2.72, 1 Ru at 2.75 Å", "adatom's_Bader_charge_e": 0.42, "adatom's_Hirshfeld_moment_muB": 0.0, "change_in_the_work_function_eV": -0.24, "atoms_around_the_adatom_A": "Mo 0.00 0.00 0.00; Ru 0.64 1.96 -1.12; Ru 1.70 -1.15 -1.17; Ru -1.18 -1.72 -1.22; Ru -2.11 0.91 -1.22; W 0.21 -0.38 -3.17; Ru 3.23 1.17 -1.26; W -0.71 2.19 -3.24; W -2.47 -0.48 -3.29; Ru -3.79 -1.30 -1.26"}, "other site 3": {"energy_over_the_lowest_site_eV": 0.022, "place": "a long bridge (the lattice's own site)", "nearest_neighbours_A": "1 Ru at 2.37, 1 Ru at 2.39, 1 Ru at 2.40, 1 Ru at 2.56", "height_over_the_clean_slab's_outermost_atom_A": 1.34, "most_displaced_atom_of_the_slab": "Ru, by 0.60 Å", "adatom's_Bader_charge_e": 0.41, "adatom's_Hirshfeld_moment_muB": 0.0, "change_in_the_work_function_eV": -0.3, "atoms_around_the_adatom_A": "Mo 0.00 0.00 0.00; Ru 0.77 1.88 -1.22; Ru 1.75 -1.04 -1.25; Ru -1.10 -1.70 -1.29; Ru -1.99 0.94 -1.31; W 0.29 -0.35 -3.27; Ru 3.41 1.24 -1.36; W -0.61 2.23 -3.31; Ru -3.72 -1.27 -1.35; W -2.40 -0.45 -3.37"}}, "in_the_other_searches": {"r²SCAN+rVV10": {"lowest site": {"nearest_neighbours_A": "2 Ru at 2.36, 1 Ru at 2.42, 1 Ru at 2.61", "size_of_the_adatom's_moment_muB": 0.0}, "saddle of the easiest hop": {"nearest_neighbours_A": "1 Ru at 2.35, 1 Ru at 2.38, 1 Ru at 2.39, 1 Ru at 2.71", "size_of_the_adatom's_moment_muB": 0.0}}, "RPBE": {"lowest site": {"nearest_neighbours_A": "1 Ru at 2.40, 1 Ru at 2.41, 1 Ru at 2.44, 1 Ru at 2.61", "size_of_the_adatom's_moment_muB": 0.0}, "saddle of the easiest hop": {"nearest_neighbours_A": "1 Ru at 2.38, 1 Ru at 2.41, 1 Ru at 2.43, 1 Ru at 2.73", "size_of_the_adatom's_moment_muB": 0.0}}}, "clean_surface": {"work_function_eV": {"PBEsol": 4.49, "r²SCAN+rVV10": 4.58, "RPBE": 4.2}, "top_layer's_d_band_centre_from_the_Fermi_level_eV": {"PBEsol": {"Ru": -1.17}}, "largest_Hirshfeld_moment_of_an_atom_muB": {"PBEsol": 0.0, "r²SCAN+rVV10": 1.06, "RPBE": 0.0}}, "free_atom": {"moment_muB": {"PBEsol": 6.0, "r²SCAN+rVV10": 6.0, "RPBE": 6.0}}, "notes_on_the_results": {"doubts": ["PBEsol converged on a lower saddle than the one given, which the search's last paths don't include, so it may have missed a lower route.", "r²SCAN+rVV10 converged on a lower saddle than the one given, which the search's last paths don't include, so it may have missed a lower route.", "At the other site 1 an atom far from the adatom has moved by 0.4 Å, so its energy probably depends on the cell's size.", "The clean slab is magnetic in r²SCAN+rVV10 (up to 1.06 μB on an atom), but not in PBEsol and RPBE. That magnetism may be an error of the functional, which its values then carry.", "The clean slab takes another structure in PBEsol and RPBE than in r²SCAN+rVV10, so their values are for unlike surfaces."]}, "run_times": ["r²SCAN+rVV10 relaxation of a bulk metal in the DFT code (1 atoms): 9 s on 8 vCPUs (AMD EPYC).", "r²SCAN+rVV10 relaxation of a clean slab (64 atoms): 1,320 s on 16 vCPUs (AMD EPYC).", "PBEsol relaxation of a bulk metal in the DFT code (1 atoms): 8 s on 8 vCPUs (AMD EPYC).", "PBEsol relaxation of a clean slab, 2 runs (64 atoms): 107 to 221 s each on 16 vCPUs (AMD EPYC).", "search for sites and paths on the learned potential PET-MAD-S v1.6.0 (65 atoms): 4,121 s on 8 vCPUs (AMD EPYC).", "PBEsol single points that steer the search in the DFT code, 29 runs (65 atoms): 27 to 386 s each on 16 vCPUs (AMD EPYC, Intel Xeon, Intel Xeon 6975P-C).", "search for sites and paths on the learned potential PET-OMAD-S v1.0.0, corrected to the DFT points so far, 67 runs (65 atoms): 206 to 2,840 s each on 16 vCPUs (AMD EPYC, Intel Xeon).", "PBEsol points that settle a minimum, and its search for lower states, in the DFT code, 12 runs (65 atoms): 248 to 1,489 s each on 16 vCPUs (AMD EPYC, AMD EPYC 9755, Intel Xeon, Intel Xeon 6975P-C).", "PBEsol points that settle a saddle, and its search for lower states, in the DFT code, 13 runs (65 atoms): 292 to 948 s each on 16 vCPUs (AMD EPYC, AMD EPYC 9755, Intel Xeon, Intel Xeon 6975P-C).", "PBEsol single point of a clean slab, with the search for lower states, in the DFT code (64 atoms): 272 s on 16 vCPUs (Intel Xeon).", "PBEsol states of a free atom in the DFT code (1 atoms): 10 s on 8 vCPUs (AMD EPYC).", "r²SCAN+rVV10 single point of a clean slab, with the search for lower states, in the DFT code (64 atoms): 518 s on 16 vCPUs (AMD EPYC).", "r²SCAN+rVV10 states of a free atom in the DFT code (1 atoms): 25 s on 8 vCPUs (AMD EPYC).", "r²SCAN+rVV10 points that settle a saddle, and its search for lower states, in the DFT code, 16 runs (65 atoms): 1,051 to 3,926 s each on 16 vCPUs (AMD EPYC, Intel Xeon, Intel Xeon 6975P-C, Intel Xeon Platinum 8375C, Intel Xeon Platinum 8488C).", "r²SCAN+rVV10 points that settle a minimum, and its search for lower states, in the DFT code, 13 runs (65 atoms): 782 to 4,374 s each on 16 vCPUs (AMD EPYC, Intel Xeon, Intel Xeon 6975P-C).", "r²SCAN+rVV10 single points that steer the search in the DFT code, 23 runs (65 atoms): 216 to 1,774 s each on 16 vCPUs (AMD EPYC, AMD EPYC 9755, Intel Xeon, Intel Xeon 6975P-C, Intel Xeon Platinum 8488C).", "r²SCAN+rVV10 points that settle a minimum, and its search for lower states, in the DFT code, 17 runs (65 atoms): 56 to 136 s each on one H100.", "r²SCAN+rVV10 points that settle a saddle, and its search for lower states, in the DFT code, 23 runs (65 atoms): 45 to 299 s each on one H100.", "r²SCAN+rVV10 single points that steer the search in the DFT code, 31 runs (65 atoms): 20 to 54 s each on one H100.", "RPBE relaxation of a bulk metal in the DFT code (1 atoms): 7 s on 8 vCPUs (AMD EPYC).", "RPBE relaxation of a clean slab, 2 runs (64 atoms): 190 to 278 s each on 16 vCPUs (AMD EPYC).", "RPBE single point of a clean slab, with the search for lower states, in the DFT code (64 atoms): 397 s on 16 vCPUs (Intel Xeon 6975P-C).", "RPBE states of a free atom in the DFT code (1 atoms): 9 s on 8 vCPUs (AMD EPYC).", "RPBE points that settle a saddle, and its search for lower states, in the DFT code, 19 runs (65 atoms): 239 to 1,070 s each on 16 vCPUs (AMD EPYC, AMD EPYC 9755, Intel Xeon, Intel Xeon 6975P-C).", "RPBE points that settle a minimum, and its search for lower states, in the DFT code, 13 runs (65 atoms): 343 to 1,234 s each on 16 vCPUs (AMD EPYC, AMD EPYC 9755, Intel Xeon, Intel Xeon 6975P-C, Intel Xeon Platinum 8259CL).", "RPBE single points that steer the search in the DFT code, 14 runs (65 atoms): 48 to 278 s each on 16 vCPUs (AMD EPYC, AMD EPYC 9755, Intel Xeon, Intel Xeon 6975P-C).", "PBEsol single points for the adatom's vibrations in the DFT code, 2 runs (65 atoms): 20 s each on one H100.", "RPBE points that settle a saddle, and its search for lower states, in the DFT code, 14 runs (65 atoms): 30 to 118 s each on one H100.", "RPBE single points that steer the search in the DFT code, 14 runs (65 atoms): 10 to 26 s each on one H100.", "RPBE points that settle a minimum, and its search for lower states, in the DFT code, 8 runs (65 atoms): 36 to 50 s each on one H100.", "PBEsol points that settle a minimum, and its search for lower states, in the DFT code, 2 runs (65 atoms): 40 to 49 s each on one H100.", "PBEsol relaxation of a clean slab (64 atoms): 32 s on one H100.", "PBEsol single point of a clean slab, with the search for lower states, in the DFT code (64 atoms): 23 s on one H100.", "r²SCAN+rVV10 relaxation of a clean slab (64 atoms): 32 s on one H100.", "r²SCAN+rVV10 single point of a clean slab, with the search for lower states, in the DFT code (64 atoms): 30 s on one H100.", "RPBE relaxation of a clean slab (64 atoms): 18 s on one H100.", "RPBE single point of a clean slab, with the search for lower states, in the DFT code (64 atoms): 21 s on one H100."]}